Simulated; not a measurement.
{"formula": "Y6RhZn", "space_group": "I4/mmm", "property": "magnetic moments under pressure", "method": {"name": "r²SCAN, from cells of slightly less and more volume with the shape and atoms relaxed, at 0 K", "program": "dft", "known_error": "In our tests of r²SCAN on three strongly magnetic metals, the net moment's fall with pressure was within 12% of the measured one in two of them, but three times too small in YFe₂, and in 29 crystals whose d ln m/d ln V was 1 or more, another meta-GGA found no magnetic order in half, and typically differed by a factor of two in the rest."}, "notes": ["The remaining notes are on the crystal's structure and ground state.", "r²SCAN can give a metal moments that are too large, or that the real one lacks, and can choose the wrong order."], "caution": "The crystal's structure or ground state is in some doubt; see the notes after the results.", "structure": {"cell": {"a": 4.994, "c": 17.671}, "sites": [["Y", "4e", 0, 0, 0.2524], ["Y", "8g", 0, 0.5, 0.0951], ["Rh", "2a", 0, 0, 0], ["Zn", "2b", 0, 0, 0.5]], "relaxed_in": "r²SCAN", "starting_structure": "a calculated one from the Alexandria database"}, "values": {"log_moment_slope_with_log_volume": 0.31, "hydrostatic_bulk_modulus_GPa": 53.6}, "ground_state": {"method": "r²SCAN", "program": "dft", "energy_above_hull_meV_per_atom": 88, "magnetic_order": "antiferromagnetic"}, "notes_on_the_results": {"notes": ["With 2% less and more volume (steps of 0.02 in ln V), and the shape and atoms relaxed, in the same magnetic order, the pressure changes by +1.11 and −1.04 GPa, which is a bulk modulus of 53.6 GPa. Each 1% of volume changes a by 0.29% and c by 0.42%.", "The integral of the spin density's size, which is 0.37 μB per atom, changes by −0.74% when squeezed and by +0.49% when stretched, so d ln m/d ln V is 0.31.", "The remaining notes are on the crystal's structure and ground state.", "In its magnetic order, a distortion strains the crystal by up to 0.5% and shifts atoms by up to 0.04 Å, which is averaged out in the structure that is given."]}, "run_times": {"this_property": ["r²SCAN relaxation in a fixed cell, 7 runs (16 atoms, 225 k-points, spin-polarised): from 3.2 min (3 steps) to 9.7 min (4 steps) on 16 vCPUs (Intel Xeon), summing to 49 min."]}}